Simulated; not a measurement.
{"formula": "LiZnNbO4", "space_group": "P4_322", "property": "relaxed structure and ground state", "method": {"name": "PBE0", "program": "dft", "in_general": "The crystal is relaxed with density functional theory in a plane-wave PAW code, using PBE0, a hybrid functional with a quarter of exact exchange, with spin. DFT starts from a learned potential's guess (PET-MAD or PET-OMat) where that lies near the starting structure, and from the starting structure too where the guess goes far. A few collinear magnetic orders are tried wherever a moment survives, and the relaxation keeps the starting symmetry unless such an order lowers it. All this is at 0 K, for perfectly ordered crystals, without zero-point energy, spin–orbit coupling, a Hubbard U or long-range dispersion forces. Here r²SCAN relaxes each crystal first and searches its magnetic orders. PBE0 then relaxes it again on a coarser k-mesh, and its energy is corrected to the usual mesh by the change that r²SCAN shows between the two. In HSE06, where we tested it, that leaves an error of about 2 meV per atom in an insulator, and up to 20 in a metal. Where both functionals give a crystal no moments and a gap of over 0.15 eV, and r²SCAN shows that the coarser mesh displaces its structure, that is corrected in the same way."}, "values": {"volume_Å3_per_atom": 11.05, "density_g_per_cm3": 4.92, "formation_energy_eV_per_atom": -2.364, "band_gap_eV": 5.4, "least_direct_gap_eV": 5.54, "magnetic_order": "none"}, "structure": {"cell": {"a": 6.076, "c": 8.38}, "sites": [["Li", "4a", 0, 0.2163, 0], ["Zn", "4c", 0.2584, 0.2584, 0.625], ["Nb", "4b", 0.5, 0.2149, 0], ["O", "8d", 0.0193, 0.2651, 0.254], ["O", "8d", 0.2671, 0.4822, 0.0175]], "relaxed_in": "PBE0", "starting_structure": "a measured one from the Crystallography Open Database", "before_relaxation": {"space_group": "P4_322", "cell": {"a": 6.08, "c": 8.399}, "sites": [["Li", "4a", 0, 0.2254, 0], ["Zn", "4c", 0.2619, 0.2619, 0.625], ["Nb", "4b", 0.5, 0.2156, 0], ["O", "8d", 0.0186, 0.2637, 0.2549], ["O", "8d", 0.2679, 0.4794, 0.0172]]}}, "measured": ["Measured at an unlisted temperature: a = 6.080 Å and c = 8.399 Å (Marin et al., Journal of Solid State Chemistry 113, 413, 1994; COD 1544336). The relaxed volume is 0.4% smaller. In the measured cell, the relaxed fractional coordinates put every atom within 0.06 Å of its measured place."], "notes_on_the_results": {"notes": ["Relaxed LiZnNbO₄: space group P4_322, 28 atoms in the primitive cell, 11.05 Å³ per atom, 4.92 g/cm³", "Neighbours: Li has 6 O (2 at 2.01, 2 at 2.15 and 2 at 2.29 Å) [LiO₆ octahedron, uneven bonds, angles 79 to 107°]. Zn has 4 O (2 at 1.97 and 2 at 1.98 Å) [ZnO₄ tetrahedron]. Nb has 6 O (2 at 1.86, 2 at 1.98 and 2 at 2.16 Å) [NbO₆ octahedron, uneven bonds, angles 77 to 100°]. O1 has 1 Nb at 1.86 Å, 1 Zn at 1.97 Å and 2 Li at 2.01 and 2.15 Å. O2 has 2 Nb at 1.98 and 2.16 Å, 1 Zn at 1.98 Å and 1 Li at 2.29 Å. The shortest Li–Li distance is 2.80 Å, Li–Nb 3.01 Å, Nb–Nb 3.22 Å, Zn–Nb 3.39 Å, Li–Zn 3.45 Å and Zn–Zn 3.61 Å.", "Formation energy: −2.364 eV per atom, from bcc Li (space group Im-3m), hcp Zn (space group P6_3/mmc), bcc Nb (space group Im-3m) and O₂ molecules.", "Magnetism: no moments.", "r²SCAN had relaxed the crystal to 11.01 Å³ per atom.", "Band gap (PBE0): 5.40 eV, indirect, from M to Γ. The least direct gap is 5.54 eV, at Γ. On this structure r²SCAN's gap is 3.49 eV, and its least direct gap is 3.63 eV."]}, "run_times": {"this_calculation": ["The learned potential PET-MAD, first guess at the structure, which DFT may not use (28 atoms): 12 s on 4 vCPUs (Intel Xeon).", "r²SCAN single point, 4 runs (28 atoms): from 7 s (18 k-points) to 20 s (150 k-points) on 4 vCPUs (AMD EPYC), summing to 60 s.", "r²SCAN relaxation (28 atoms, 36 k-points, 7 steps): 8 s on 16 vCPUs (AMD EPYC).", "PBE0 relaxation (28 atoms, 18 k-points, 6 steps): 1.8 min on 16 vCPUs (Intel Xeon).", "r²SCAN single point with band energies, 2 runs (28 atoms, 36 k-points): 7 s (bands at 22 k-points) and 12 s (bands at 64 k-points) on 16 vCPUs (AMD EPYC).", "r²SCAN single point with band energies (28 atoms, 36 k-points, bands at 12 k-points): 11 s on 4 vCPUs (AMD EPYC).", "PBE0 single point with band energies (28 atoms, 3×3×3 k-mesh, bands at 2 k-points): 34 s on 16 vCPUs (AMD EPYC).", "Together these used 50 vCPU-minutes."]}}